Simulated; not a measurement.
{"formula": "NiAuO2", "space_group": "P6_3/mmc", "property": "magnetic moments under pressure", "method": {"name": "r²SCAN+U (U = 2.4 eV on Ni), from cells of slightly less and more volume with the shape and atoms relaxed, at 0 K", "program": "dft", "known_error": "In our tests of r²SCAN on three strongly magnetic metals, the net moment's fall with pressure was within 12% of the measured one in two of them, but three times too small in YFe₂, and in 29 crystals whose d ln m/d ln V was 1 or more, another meta-GGA found no magnetic order in half, and typically differed by a factor of two in the rest."}, "notes": ["The values leave out spin–orbit coupling.", "The remaining notes are on the crystal's structure and ground state.", "r²SCAN+U can choose the wrong magnetic order, or give one to a crystal that really has none."], "caution": "The crystal's structure or ground state is in some doubt; see the notes after the results.", "values": {"log_moment_slope_with_log_volume": 1.03, "hydrostatic_bulk_modulus_GPa": 158}, "structure": {"cell": {"a": 2.981, "c": 12.027}, "sites": [["Ni", "2a", 0, 0, 0], ["Au", "2c", "1/3", "2/3", 0.25], ["O", "4f", "1/3", "2/3", 0.0837]], "relaxed_in": "r²SCAN+U (U = 2.4 eV on Ni)", "starting_structure": "a calculated one from the Materials Project"}, "ground_state": {"method": "r²SCAN+U", "program": "dft", "energy_above_hull_meV_per_atom": 0, "magnetic_order": "ferromagnetic"}, "notes_on_the_results": {"notes": ["With 2% less and more volume (steps of 0.02 in ln V), and the shape and atoms relaxed, in the same magnetic order, the pressure changes by +3.32 and −2.99 GPa, which is a bulk modulus of 158 GPa. Each 1% of volume changes a by 0.45% and c by 0.09%.", "The integral of the spin density's size, which is 0.45 μB per atom, changes by −2.01% when squeezed and by +2.10% when stretched, so d ln m/d ln V is 1.03. The net moment changes by +0.006 and −0.007 μB per formula unit.", "The remaining notes are on the crystal's structure and ground state.", "The crystal comes out as a metal with its U, which suits insulators: a U favours moments, and an order of charges or orbitals that would open a gap can be missed."]}, "run_times": {"this_property": ["r²SCAN+U relaxation in a fixed cell, 5 runs (8 atoms, 1,156 k-points, spin-polarised): from 15 s to 23 s (both of those: 3 steps) on 16 vCPUs (AMD EPYC), summing to 90 s."]}}